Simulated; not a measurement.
{"title": "The resistivity that dilute O adds to Al3Ta", "method": "Plane-wave PAW DFT in our DFT code, at 570 eV with a Fermi–Dirac smearing of 0.1 eV. In a small cell of 64 sites, r²SCAN relaxed each defect from one or more shaken starts with no symmetry, and the lowest end was searched for lower electronic and magnetic states in each functional but LAK, which is run without spin, and only where r²SCAN finds no moment. A moment that gains under 0.01 eV is dropped. That form, and up to two within 0.2 eV of it, were then relaxed with their symmetry held in a large cell of 256 sites at the crystal's own lattice, which chose between them. The resistivity is that of a lone defect in the infinite metal, to all orders in the large cell's self-consistent potential (on 3×3×3 k-points), and is averaged over its equivalent sites and orientations. One at.% is one defect for each 100 of the crystal's atoms. PBEsol, RPBE and LAK take the same structure, scaled to their own volume of the crystal. It's the cold, dilute limit, with no phonons, clusters or Kondo effect, and with no spin–orbit coupling unless that is named.", "our tests": "In our r²SCAN tests on about ten symmetric defects in six good metals, a denser mesh or a smearing of 0.04 eV changed the resistivity by at most 2%, and a cell of half the size by at most 4% (or 5% for one very weak scatterer). On 28 impurities' places, about twice as many fresh starts of the same kinds found nothing lower by more than about 0.01 eV, but other kinds of start often did. The functionals' spread is no bound on the error. Every guest between the sites also had a separate search, which began with it in a host atom's place. That found a lower form for about one in twelve, all in compounds, and their records give that form or tell of it. About half of all the guests between the sites also had a wider search in VASP, which led to a form lower than ours for about 4% of them, so some of the rest probably have one too. Where H, B, C, N, O, F, P, S, Cl or Ar stands for a host atom, it was also searched from farther off that site. That found a lower form or pair at about one site in five, as their records say. Other guests had that search only in a few roomy hosts. About 600 of the searched sites also had a wider search in VASP, which led to a still lower form or pair at about 4% of them, so some of the rest probably have one too.", "lab check": "This method passed its lab check on elemental metals. The main method differed from the measured residual resistivities of 67 solutes and vacancies, in 12 elemental metals, by 30% on average, where our limit for passing is 35%. The 6 vacancies were off by a factor of 1.6 on average (5 too high), and the 12 solutes in cobalt by a factor of 1.6 on average (11 too low). The worst was a magnetic solute, too low by a factor of 4.9 in r²SCAN, but within a quarter in three other functionals. The main method differed from 6 less certain values, among them Ru's only two, by a factor of 2.3 on average. We found no measurement for Rh, Ir or a compound.", "host": {"formula": "Al3Ta", "structure": "D022", "space group": "I4/mmm (139)", "a, b and c in r²SCAN, Å": [3.835, 3.835, 8.505]}, "defects": [{"defect": "O between the sites", "the added resistivity in the dilute limit, in µΩ·cm per at.%, as a mean over directions": {"r²SCAN": 17.5, "PBEsol": 16.6, "RPBE": 16.5, "LAK": 17.0}, "the methods' range, as % of their mean": 6, "that resistivity along each axis, in r²SCAN": {"a": 7.93, "c": 36.6}, "that resistivity from the small cell, in r²SCAN": {"relaxed": 18.1, "relaxed, with spin–orbit coupling": 38.3}, "the relaxed defect, in r²SCAN": {"nearest atoms' distances from it, Å (and those of their sites in the perfect crystal)": ["4 Al at 1.99 (1.93)", "1 Ta at 2.13 (1.92)", "1 Al at 2.44 (2.33)"], "largest move of a host atom, Å": 0.22, "swelling of the crystal at a fixed number of sites, Å³, from the stress": 7.2, "Bader charge, e": -1.93, "host atoms' median Bader charges, e": {"Ta": -1.31}}, "search": {"starts": 6, "of which ended in this form": 2, "next lowest ends, in r²SCAN": [{"eV higher, in the large cell": 0.01, "nearest atoms": {"Al": 3, "Ta": 1}, "shortest distance, Å": 1.78}, {"eV higher, in the small cell": 0.32, "nearest atoms": {"Al": 3, "Ta": 2}, "shortest distance, Å": 1.78}, {"eV higher, in the small cell": 0.32, "nearest atoms": {"Al": 2, "Ta": 2}, "shortest distance, Å": 1.76}]}, "doubts": ["Some of these results are doubtful; see the notes after them."], "notes_on_the_results": {"doubts": ["Defects add very much in this crystal, as they do in semimetals. The value is only the slope at vanishing concentration, with the pure, cold crystal's Fermi level. A whole at.% would shift and blur the bands, and may add far less, as it may at room temperature.", "Spin–orbit coupling, which these values lack, raises the small cell's by 112%.", "Another form lies within 0.04 eV, and may be the real one."]}}, {"defect": "O bound to a vacancy on the Ta site", "the added resistivity in the dilute limit, in µΩ·cm per at.%, as a mean over directions": {"r²SCAN": 83.4, "PBEsol": 74.8, "RPBE": 84.5, "LAK": 89.5}, "the methods' range, as % of their mean": 18, "that resistivity along each axis, in r²SCAN": {"a": 94.6, "c": 60.9}, "that resistivity from the small cell, in r²SCAN": {"relaxed": 81.5, "with the host's atoms left on their sites": 80.3, "relaxed, with spin–orbit coupling": 195.0}, "the relaxed defect, in r²SCAN": {"nearest atoms' distances from it, Å (and those of their sites in the perfect crystal)": ["4 Al at 1.98 (1.99)"], "largest move of a host atom, Å": 0.08, "distance from the site's middle, Å": 1.59, "swelling of the crystal at a fixed number of sites, Å³, from the stress": -0.9, "Bader charge, e": -1.9, "host atoms' median Bader charges, e": {"Ta": -1.3}}, "search": {"starts": 6, "of which ended in this form": 3, "next lowest ends, in r²SCAN": [{"eV higher, in the small cell": 0.25, "nearest atoms": {"Al": 3}, "shortest distance, Å": 1.82}]}, "doubts": ["Some of these results are doubtful; see the notes after them."], "notes_on_the_results": {"doubts": ["Defects add very much in this crystal, as they do in semimetals. The value is only the slope at vanishing concentration, with the pure, cold crystal's Fermi level. A whole at.% would shift and blur the bands, and may add far less, as it may at room temperature.", "Spin–orbit coupling, which these values lack, raises the small cell's by 139%."]}}, {"defect": "O bound to a vacancy on the Al site 2b", "the added resistivity in the dilute limit, in µΩ·cm per at.%, as a mean over directions": {"r²SCAN": 281.0, "PBEsol": 224.0, "RPBE": 173.0, "LAK": 187.0}, "the methods' range, as % of their mean": 50, "that resistivity along each axis, in r²SCAN": {"a": 286.0, "c": 271.0}, "that resistivity from the small cell, in r²SCAN": {"relaxed": 281.0, "with the host's atoms left on their sites": 267.0, "relaxed, with spin–orbit coupling": 390.0}, "the relaxed defect, in r²SCAN": {"nearest atoms' distances from it, Å (and those of their sites in the perfect crystal)": ["1 Al at 1.77 (1.54)", "1 Al at 1.88 (1.87)", "2 Ta at 2.14 (2.01)"], "largest move of a host atom, Å": 0.22, "distance from the site's middle, Å": 2.14, "swelling of the crystal at a fixed number of sites, Å³, from the stress": 6.2, "Bader charge, e": -1.71, "host atoms' median Bader charges, e": {"Ta": -1.29}}, "search": {"starts": 6, "of which ended in this form": 4, "next lowest ends, in r²SCAN": [{"eV higher, in the small cell": 1.45, "nearest atoms": {"Al": 2, "Ta": 2}, "shortest distance, Å": 1.78}]}, "doubts": ["Some of these results are doubtful; see the notes after them."], "notes_on_the_results": {"doubts": ["Defects add very much in this crystal, as they do in semimetals. The value is only the slope at vanishing concentration, with the pure, cold crystal's Fermi level. A whole at.% would shift and blur the bands, and may add far less, as it may at room temperature.", "Spin–orbit coupling, which these values lack, raises the small cell's by 39%.", "In r²SCAN it lies 0.3 eV above two separate defects, O bound to a vacancy on the Ta site and Ta on the Al site 2b, so it's probably only metastable against parting into those."]}}, {"defect": "O bound to a vacancy on the Al site 4d", "the added resistivity in the dilute limit, in µΩ·cm per at.%, as a mean over directions": {"r²SCAN": 95.9, "PBEsol": 77.4, "RPBE": 64.8, "LAK": 70.3}, "the methods' range, as % of their mean": 40, "that resistivity along each axis, in r²SCAN": {"a": 46.1, "c": 196.0}, "that resistivity from the small cell, in r²SCAN": {"relaxed": 108.0, "with the host's atoms left on their sites": 93.1, "relaxed, with spin–orbit coupling": 154.0}, "the relaxed defect, in r²SCAN": {"nearest atoms' distances from it, Å (and those of their sites in the perfect crystal)": ["1 Al at 1.89 (1.80)", "2 Al at 1.89 (1.93)", "1 Ta at 2.13 (1.94)", "1 Al at 2.32 (2.32)"], "largest move of a host atom, Å": 0.19, "distance from the site's middle, Å": 2.05, "swelling of the crystal at a fixed number of sites, Å³, from the stress": 3.9, "Bader charge, e": -1.86, "host atoms' median Bader charges, e": {"Ta": -1.29}}, "search": {"starts": 6, "of which ended in this form": 2, "next lowest ends, in r²SCAN": [{"eV higher, in the small cell": 0.54, "nearest atoms": {"Al": 2, "Ta": 1}, "shortest distance, Å": 1.81}, {"eV higher, in the small cell": 0.62, "nearest atoms": {"Al": 2}, "shortest distance, Å": 1.78}, {"eV higher, in the small cell": 2.1, "nearest atoms": {"Al": 2, "Ta": 2}, "shortest distance, Å": 1.78}]}, "doubts": ["Some of these results are doubtful; see the notes after them."], "notes_on_the_results": {"doubts": ["Defects add very much in this crystal, as they do in semimetals. The value is only the slope at vanishing concentration, with the pure, cold crystal's Fermi level. A whole at.% would shift and blur the bands, and may add far less, as it may at room temperature.", "Spin–orbit coupling, which these values lack, raises the small cell's by 43%."]}}], "where it sits": {"about": "Each place's energy over the lowest one's, in eV, with any host atom that it replaces returned to the crystal. Vibrations are left out, and this doesn't say how much dissolves. The energies depend on the host's chemical potentials, and are given at the two outer bounds, where one of its own point defects costs nothing. A compound that forms a second phase first can stop an eV or more short of either. A functional is left out if those defects lack it, or if in it they would form by themselves. A place that is lowest at both bounds is lowest at any composition, and otherwise these don't settle it.", "at the bound that is rich in Al": {"between the sites": {"r²SCAN": 2.04, "PBEsol": 1.89, "RPBE": 1.88}, "bound to a vacancy on the Ta site": {"r²SCAN": 0.0, "PBEsol": 0.0, "RPBE": 0.0}, "bound to a vacancy on the Al site 2b": {"r²SCAN": 3.59, "PBEsol": 3.39, "RPBE": 3.05}, "bound to a vacancy on the Al site 4d": {"r²SCAN": 3.63, "PBEsol": 3.4, "RPBE": 3.11}}, "at the bound that is rich in Ta": {"between the sites": {"r²SCAN": 0.0, "PBEsol": 0.0, "RPBE": 0.0}, "bound to a vacancy on the Ta site": {"r²SCAN": 0.43, "PBEsol": 0.37, "RPBE": 0.13}, "bound to a vacancy on the Al site 2b": {"r²SCAN": 0.72, "PBEsol": 0.74, "RPBE": 0.49}, "bound to a vacancy on the Al site 4d": {"r²SCAN": 0.77, "PBEsol": 0.76, "RPBE": 0.55}}, "halfway between those": {"between the sites": {"r²SCAN": 0.81, "PBEsol": 0.76, "RPBE": 0.88}, "bound to a vacancy on the Ta site": {"r²SCAN": 0.0, "PBEsol": 0.0, "RPBE": 0.0}, "bound to a vacancy on the Al site 2b": {"r²SCAN": 1.94, "PBEsol": 1.88, "RPBE": 1.7}, "bound to a vacancy on the Al site 4d": {"r²SCAN": 1.98, "PBEsol": 1.9, "RPBE": 1.77}}}, "series": ["The resistivity of O between the sites in conductors for wiring (those whose own defects typically add over 60 µΩ·cm per at.%)", "The resistivity of foreign atoms between the sites of Al3Ta", "The resistivity of O in place of an atom in conductors for wiring (those whose own defects typically add over 60 µΩ·cm per at.%)", "The resistivity of foreign atoms on the Ta site of Al3Ta", "The resistivity of foreign atoms on the Al site 2b of Al3Ta", "The resistivity of foreign atoms on the Al site 4d of Al3Ta"], "structures, in r²SCAN": {"crystal": {"primitive vectors, Å": [[0.0, -3.8354, 0.0], [-3.8354, 0.0, 0.0], [1.9177, -1.9177, -4.2526]], "atoms, Å": ["Ta 0 0 0", "Al -1.9177 -1.9177 0", "Al 0 -1.9177 -2.1263", "Al -1.9177 -3.8354 -2.1263"], "supercell, in primitive vectors": [[-2, 2, 4], [-1, -3, 2], [3, 1, 2]]}, "O between the sites": {"place in the crystal, Å": [-1.918, -1.918, -2.334], "nearest atoms, from there": ["O 0 0 0", "Al -1.967 0 0.277", "Al 1.967 0 0.277", "Al 0 -1.967 0.277", "Al 0 1.967 0.277", "Ta 0 0 -2.133", "Al 0 0 2.437", "Al -1.921 -1.921 -1.955", "Al 1.921 -1.921 -1.955", "Al -1.921 1.921 -1.955", "Al 1.921 1.921 -1.955", "Ta -1.924 1.924 2.344", "Ta 1.924 -1.924 2.344", "Ta -1.924 -1.924 2.344", "Ta 1.924 1.924 2.344", "Ta -3.815 0 -1.905", "Ta 0 -3.815 -1.905", "Ta 3.815 0 -1.905", "Ta 0 3.815 -1.905", "Al 3.836 -1.928 0.21", "Al -3.836 -1.928 0.21", "Al 1.928 -3.836 0.21", "Al -1.928 -3.836 0.21", "Al -1.928 3.836 0.21", "Al -3.836 1.928 0.21", "Al 3.836 1.928 0.21", "Al 1.928 3.836 0.21"]}, "O bound to a vacancy on the Ta site": {"place in the crystal, Å": [0.0, 0.0, 0.0], "nearest atoms, from there": ["O 0 0 -1.586", "Al 1.87 -1.87 0.039", "Al -1.87 -1.87 0.039", "Al 1.87 1.87 0.039", "Al -1.87 1.87 0.039", "Al 0 -1.907 -2.132", "Al 1.907 0 -2.132", "Al 0 1.907 -2.132", "Al -1.907 0 -2.132", "Al -1.939 0 2.135", "Al 0 1.939 2.135", "Al 1.939 0 2.135", "Al 0 -1.939 2.135", "Ta 3.809 0 -0.003", "Ta -3.809 0 -0.003", "Ta 0 -3.809 -0.003", "Ta 0 3.809 -0.003", "Al 0 0 4.186", "Al 0 0 -4.334", "Al 3.821 -1.921 -2.115", "Al 1.921 -3.821 -2.115", "Al -3.821 -1.921 -2.115", "Al -1.921 -3.821 -2.115", "Al -3.821 1.921 -2.115", "Al 1.921 3.821 -2.115", "Al -1.921 3.821 -2.115", "Al 3.821 1.921 -2.115"]}, "O bound to a vacancy on the Al site 2b": {"place in the crystal, Å": [-1.918, -1.918, 0.0], "nearest atoms, from there": ["O 0 2.062 0.589", "Ta 1.954 -1.938 0.002", "Ta -1.954 -1.938 0.002", "Al 0 -1.862 2.047", "Al 0 -1.873 -2.06", "Al -1.897 0.015 -2.06", "Al 1.897 0.015 -2.06", "Ta -2.043 1.935 -0.021", "Ta 2.043 1.935 -0.021", "Al -1.96 -0.02 2.102", "Al 1.96 -0.02 2.102", "Al 0 1.898 -2.184", "Al 0 1.894 2.346", "Al 0 -3.792 -0.002", "Al 0 3.793 -0.134", "Al 3.837 -0.016 -0.019", "Al -3.837 -0.016 -0.019", "Ta 0 0.003 4.236", "Ta 0 0.004 -4.25", "Al -1.911 -3.823 2.118", "Al 1.911 -3.823 2.118", "Al 1.91 -3.826 -2.12", "Al -1.91 -3.826 -2.12", "Al -1.923 3.815 -2.127", "Al 1.923 3.815 -2.127", "Al 3.833 -1.915 -2.122", "Al -3.833 -1.915 -2.122"]}, "O bound to a vacancy on the Al site 4d": {"place in the crystal, Å": [0.0, -1.918, -2.126], "nearest atoms, from there": ["O 0 -2.043 0.193", "Al 1.809 1.792 0.004", "Al -1.809 1.792 0.004", "Al 1.859 -1.789 -0.068", "Al -1.859 -1.789 -0.068", "Al 0 1.845 -2.075", "Al 0 -1.851 -2.124", "Al 1.873 0.018 2.129", "Al -1.873 0.018 2.129", "Ta 0 1.947 2.182", "Ta -1.976 0.002 -2.196", "Ta 1.976 0.002 -2.196", "Ta 0 -1.925 2.317", "Al 0 3.797 0", "Al 3.815 0.015 -0.008", "Al -3.815 0.015 -0.008", "Al 0 -3.912 -0.07", "Al 0 0.003 -4.26", "Al 0 0.006 4.294", "Ta 3.8 -1.904 2.114", "Ta -3.8 -1.904 2.114", "Ta -1.907 3.823 -2.131", "Ta 1.907 3.823 -2.131", "Al 1.918 3.829 2.114", "Al -1.918 3.829 2.114"]}}, "run_times": ["r²SCAN relaxation of the perfect crystal in our DFT code (4 atoms): 15 s on 8 vCPUs (AMD EPYC).", "r²SCAN relaxations from several starts, without symmetry, in our DFT code, 4 runs (64 to 65 atoms): 863 to 1,633 s each on 16 vCPUs (AMD EPYC 9R45, Intel Xeon, Intel Xeon 6975P-C).", "r²SCAN relaxation in our DFT code, 2 runs (256 to 257 atoms): 413 to 644 s each on 16 vCPUs (AMD EPYC, Intel Xeon 6975P-C).", "r²SCAN relaxation in our DFT code, in which at least one calculation stopped for want of memory, 3 runs: 405 to 891 s each on 16 vCPUs (Intel Xeon, Intel Xeon 6975P-C).", "r²SCAN relaxation in our DFT code, 3 runs (256 to 257 atoms): 41 to 50 s each on one H100.", "r²SCAN search for lower electronic states in our DFT code, 4 runs (64 to 65 atoms): 185 to 1,043 s each on 16 vCPUs (AMD EPYC, AMD EPYC 9R45, Intel Xeon, Intel Xeon 6975P-C).", "PBEsol stresses of the perfect crystal, for its volume, in our DFT code (4 atoms): 20 s on 8 vCPUs (AMD EPYC).", "PBEsol search for lower electronic states in our DFT code, 4 runs (64 to 65 atoms): 161 to 454 s each on 16 vCPUs (AMD EPYC 9755, Intel Xeon, Intel Xeon 6975P-C).", "RPBE stresses of the perfect crystal, for its volume, in our DFT code (4 atoms): 20 s on 8 vCPUs (AMD EPYC).", "RPBE search for lower electronic states in our DFT code, 4 runs (64 to 65 atoms): 178 to 884 s each on 16 vCPUs (AMD EPYC, Intel Xeon, Intel Xeon 6975P-C).", "r²SCAN residual resistivity in our DFT code, 8 runs (64 to 257 atoms): 114 to 1,054 s each on 16 vCPUs (AMD EPYC, Intel Xeon, Intel Xeon 6975P-C).", "PBEsol residual resistivity in our DFT code, in which at least one calculation stopped for want of memory, 4 runs: 253 to 1,302 s each on 16 vCPUs (AMD EPYC, Intel Xeon, Intel Xeon Platinum 8259CL).", "PBEsol residual resistivity in our DFT code, 4 runs (256 to 257 atoms): 28 to 41 s each on one H100.", "RPBE residual resistivity in our DFT code, in which at least one calculation stopped for want of memory, 3 runs: 337 to 380 s each on 16 vCPUs (Intel Xeon, Intel Xeon 6975P-C).", "RPBE residual resistivity in our DFT code, 3 runs (256 to 257 atoms): 33 to 35 s each on one H100.", "LAK stresses of the perfect crystal, for its volume, in our DFT code (4 atoms): 43 s on 8 vCPUs (AMD EPYC).", "LAK residual resistivity in our DFT code, 2 runs (256 to 257 atoms): 1,042 to 1,148 s each on 16 vCPUs (Intel Xeon, Intel Xeon 6975P-C).", "r²SCAN+SOC residual resistivity in our DFT code, 4 runs (64 to 65 atoms): 3,653 to 6,391 s each on 16 vCPUs (Intel Xeon, Intel Xeon 6975P-C).", "r²SCAN single point on the perfect supercell in our DFT code, 2 runs (64 to 256 atoms): 18 to 87 s each on 16 vCPUs (AMD EPYC, Intel Xeon 6975P-C).", "PBEsol single point on the perfect supercell in our DFT code (256 atoms): 86 s on 16 vCPUs (AMD EPYC 9755).", "RPBE single point on the perfect supercell in our DFT code (256 atoms): 46 s on 16 vCPUs (AMD EPYC).", "r²SCAN stresses of the perfect crystal, for its volume, in our DFT code (4 atoms): 24 s on 8 vCPUs (AMD EPYC).", "r²SCAN residual resistivity in our DFT code, in which at least one calculation stopped for want of memory, 3 runs: 382 to 880 s each on 16 vCPUs (AMD EPYC, AMD EPYC 9755).", "r²SCAN residual resistivity in our DFT code, 3 runs (256 atoms): 44 to 46 s each on one H100.", "RPBE residual resistivity in our DFT code (256 atoms): 673 s on 16 vCPUs (Intel Xeon).", "LAK residual resistivity in our DFT code, in which at least one calculation stopped for want of memory, 2 runs: 245 to 426 s each on 16 vCPUs (AMD EPYC 9755, Intel Xeon).", "LAK residual resistivity in our DFT code, 2 runs (256 atoms): 40 to 58 s each on one H100."]}